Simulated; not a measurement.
{"formula": "Ca(IO3)2·H2O", "space_group": "P2_1/c", "property": "refractive index and optical absorption", "method": {"name": "r²SCAN by independent particles, moved to HSE06's gap, without excitons, local fields, phonons or spin–orbit coupling", "program": "dft", "known_error": "In our tests on 54 crystals with direct gaps over 1.2 eV, it missed the refractive index measured below the gap by 3% on average, while Abbe numbers were about a quarter too high, and absorption near the edge was often only half the measured."}, "notes": ["If p, d or f levels of I form a band edge, spin–orbit coupling mixes them, which can brighten a weak or forbidden transition, though not one that parity forbids, and can shrink the spread between polarisations.", "The remaining notes are on the crystal's structure and ground state.", "The gap in r²SCAN is typically 20 to 30% too narrow, by our tests."], "structure": {"cell": {"a": 8.448, "b": 10.016, "c": 7.552, "beta": 95.05}, "sites": [["Ca", "4e", 0.2127, 0.007, 0.1657], ["H", "4e", 0.2167, 0.0816, 0.785], ["H", "4e", 0.3731, -0.0013, 0.8305], ["I", "4e", 0.0279, 0.6892, 0.0441], ["I", "4e", 0.4874, 0.685, 0.0527], ["O", "4e", 0.0056, 0.6003, 0.8323], ["O", "4e", 0.0206, 0.6407, 0.4592], ["O", "4e", 0.1705, 0.1707, 0.3917], ["O", "4e", 0.3033, 0.0658, 0.8762], ["O", "4e", 0.3382, 0.5624, 0.9775], ["O", "4e", 0.3516, 0.6871, 0.613], ["O", "4e", 0.4633, 0.1208, 0.2237]], "relaxed_in": "r²SCAN", "starting_structure": "a measured one from the Crystallography Open Database"}, "values": {"refractive_index_at_long_wavelengths": 1.88, "electronic_permittivity": 3.52, "refractive_index_at_589_nm": 1.92, "refractive_index_at_589_nm_by_polarisation": {"at 42° from c": 1.88, "at 37° from a": 1.9, "along b": 1.97}, "birefringence_at_long_wavelengths": 0.079, "birefringence_at_589_nm": 0.086, "abbe_number": 32, "onset_of_direct_absorption_at_1_per_μm_eV": 5.18, "onset_above_band_gap_eV": 0.07, "onset_of_direct_absorption_at_10_per_μm_eV": 5.61, "direct_absorption_at_589_nm_per_μm": 0, "efficiency_of_an_ideal_solar_cell_0.5_μm_thick_by_direct_absorption_percent": 0.0}, "measured": ["Measured: refractive index 1.7985 (brueggenite, at 589 nm)."], "ground_state": {"method": "r²SCAN", "program": "dft", "energy_above_hull_meV_per_atom": 3, "magnetic_order": "none"}, "notes_on_the_results": {"notes": ["Every transition is moved up by 0.96 eV, which makes the least direct gap 5.15 eV, as in HSE06. The band gap in HSE06 is 5.11 eV, and without phonons nothing is absorbed between the two.", "The transition across r²SCAN's least direct gap, at Γ, is weak: its Kane energy 2|p|²/m is 0.28 eV, as a mean over polarisations. That is summed over the 2 transitions within about 0.03 eV of the lowest. The first transition at that point whose mean Kane energy is 1 eV or more lies 0.56 eV higher.", "Some polarisation reaches 1 per μm at 5.15 eV, and at 5.32 eV all of them do, a spread of 0.16 eV. The first polarisation lies at 39° from c and the last along b, 90° apart.", "Up to 12 eV, the mean ε₂, smoothed by 0.1 eV, has peaks of 4.3 at 6.4 eV, 4.5 at 8.0 eV and 3.6 at 11.1 eV.", "The onsets share the error of HSE06's gap. In our tests on crystals other than halides to which it gave 4 to 6 eV, HSE06 missed 14 measured band gaps by 0.4 eV on average, nearly always too narrow, and 28 edges of absorption by as much, either way."]}, "run_times": {"this_property": ["HSE06 single point with band energies (48 atoms, 8 k-points, bands at 6 k-points): 43 s on 16 vCPUs (AMD EPYC).", "r²SCAN single point with independent-particle optics (48 atoms, 36 k-points, 334 bands, k·p interpolation between the k-points): 80 s on 16 vCPUs (AMD EPYC).", "r²SCAN single point with independent-particle optics (48 atoms, 36 k-points, 1 k-point for the optics, 101 empty bands): 36 s on 16 vCPUs (AMD EPYC).", "Together these used 42 vCPU-minutes."]}}